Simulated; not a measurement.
{"formula": "Ba7Ag2Au2", "space_group": "Imm2", "property": "Mössbauer parameters", "of": {"nucleus": "197Au"}, "method": {"name": "r²SCAN", "program": "dft", "known_error": "Those of linear gold(I) were 11 to 38% too small, and those of square-planar gold(III) up to 1.9 mm/s off, most of all where the measured one is near zero. These runs use the DFT code's usual PAW data, as the ground state did."}, "notes": ["The hyperfine field rests on the calculated magnetic order, leaves out its orbital and dipolar parts, which can be as large, and isn't given as a value. It has hardly been tested at this nucleus, and may be several times off.", "Spin–orbit coupling is left out, which can move the gradients at and beside Au. In our tests it moved some heavy elements' by next to nothing, and Bi's in Bi₂Se₃ by over half.", "The gradients are those of the magnetic state, whose order, uneven filling of the orbitals or slight distortion can give a site a gradient or an asymmetry that the structure's symmetry forbids.", "The line was fitted to shifts from −1.47 to +2.45 mm/s, so one outside that range may be further off."], "caution": "The crystal's structure or ground state is in some doubt; see the notes after the results.", "values": {"sites": {"Au": {"isomer_shift_mm_per_s": null, "quadrupole_splitting_mm_per_s": -1.21, "Vzz_1e21_V_per_m2": -10.6, "asymmetry": 0.69, "Vzz_axis": "at 90° to its shortest bond (to Ba)", "contact_hyperfine_field_T": null}}}, "structure": {"cell": {"a": 4.525, "b": 18.337, "c": 11.184}, "sites": [["Ba", "2a", 0, 0, 0], ["Ba", "4d", 0, 0.1138, 0.3808], ["Ba", "4d", 0, 0.3043, 0.5811], ["Ba", "4d", 0, 0.3719, 0.2321], ["Ag", "2a", 0, 0, 0.6384], ["Ag", "2b", 0, 0.5, 0.7231], ["Au", "4d", 0, 0.2433, 0.8711]], "relaxed_in": "r²SCAN", "starting_structure": "a calculated one from the Alexandria database"}, "ground_state": {"method": "r²SCAN", "program": "dft", "energy_above_hull_meV_per_atom": 42, "magnetic_order": "antiferromagnetic", "kind_of_order_is_decided_in_this_method": false}, "notes_on_the_results": {"notes": ["The parameters are for atoms at rest. Velocities are for the γ ray of 77.3 keV. The splitting has the sign of eQVzz, for the ground level's tabulated quadrupole moment Q of +547 mb (Stone, IAEA, INDC(NDS)-0833, 2021).", "At Au the isomer shift comes out as +7.24 mm/s.", "At Au the calculation gives a contact hyperfine field of size 35.3 T.", "The isomer shift is against a source in Pt, from the density at the nucleus by a straight line that is fitted to the measured shifts of 12 sites. It misses those by nearly a fifth of their range, so the shift isn't given as a value.", "The remaining notes are on the crystal's structure and ground state.", "The magnetic order is undecided, since the lowest states are too close to rank with confidence. Only some starts reach its moments, and DFT often gives such a metal moments that the real one lacks, so this one's may not be real."]}, "run_times": {"this_property": ["r²SCAN single point with electric field gradients (22 atoms, 210 k-points, spin-polarised): 8.8 min on 16 vCPUs (Intel Xeon).", "r²SCAN single point with electric field gradients on a coarser k-mesh as a check (22 atoms, 96 k-points, spin-polarised): 5.4 min on 16 vCPUs (Intel Xeon).", "Together these used 3.8 vCPU-hours."]}}